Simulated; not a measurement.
{"formula": "C8H10N6O2", "space_group": "P2_1/c", "property": "Bader charges", "method": {"name": "r²SCAN+rVV10, with Bader's analysis of the density", "program": "our DFT code", "known_error": "In our tests on over 100 crystals, our DFT code's and VASP's mean charges of an element differed by 0.01 e in the median, and by about 0.3 e at most, in perchlorates, where our DFT code's match a calculation with all the electrons."}, "notes": ["Sites are numbered by element in the order of the structure's list, and are given only where an element's atoms differ by 0.05 e or more.", "A Bader charge is not an oxidation state: in a salt it's usually smaller, and in an alloy it also counts how the atoms share the space.", "Our own script averages the atoms' charges, and gives any maximum of the density on a bond between two like atoms of a non-metal or metalloid to those atoms.", "The remaining notes are on the crystal's structure and ground state.", "In a crystal of molecules, the gap in r²SCAN+rVV10 was typically 35 to 45% narrower than by G₀W₀ in our tests."], "values": {"mean_charges_e": {"C": 0.65, "H": 0.09, "O": -1.25, "N": -0.59}, "charges_of_unlike_sites_e": {"C1": 0.35, "C2": 0.37, "C3": 1.5, "C4": 0.37, "H1": 0.06, "H2": 0.09, "H3": 0.2, "H4": 0.05, "H5": 0.03, "N1": -1.27, "N2": -0.6, "N3": 0.1}, "mean_basin_volumes_Å3": {"C": 7.7, "H": 5.4, "O": 17.1, "N": 13.6}}, "structure": {"cell": {"a": 3.936, "b": 8.959, "c": 13.274, "beta": 94.61}, "sites": [["C", "4e", 0.0405, 0.156, 0.0233], ["C", "4e", 0.0677, 0.6025, 0.5833], ["C", "4e", 0.1913, 0.5991, 0.3166], ["C", "4e", 0.2237, 0.0079, 0.7355], ["H", "4e", 0.0356, 0.1786, 0.8631], ["H", "4e", 0.0829, 0.7618, 0.4625], ["H", "4e", 0.1026, 0.116, 0.7247], ["H", "4e", 0.3167, 0.1731, 0.0322], ["H", "4e", 0.3458, 0.6053, 0.5967], ["O", "4e", 0.2904, 0.7299, 0.3092], ["N", "4e", 0.0541, 0.5486, 0.4015], ["N", "4e", 0.3887, 0.5395, 0.1609], ["N", "4e", 0.4649, 0.0833, 0.4026]], "relaxed_in": "r²SCAN+rVV10", "starting_structure": "a measured one from the Crystallography Open Database"}, "ground_state": {"method": "r²SCAN+rVV10", "program": "our DFT code", "energy_above_hull_meV_per_atom": 321, "magnetic_order": "none"}, "run_times": {"this_property": ["Our DFT code, r²SCAN+rVV10 single point with Bader charges (52 atoms, 84 k-points): 28 s on 16 vCPUs (AMD EPYC)."]}}